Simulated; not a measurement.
{"formula": "Cu2HgGeSeS3", "space_group": "Cm", "property": "piezoelectric response", "method": {"name": "r²SCAN, from the Berry phases and stresses of strained cells, the Born charges and the vibrations at Γ, at 0 K", "program": "dft", "known_error": "In our tests of r²SCAN on three crystals like wurtzite, d₃₃ was 2 to 20% from the measured one, and a soft crystal's coefficients, or those whose electrons' and atoms' parts largely cancel, can be much further off."}, "notes": ["The coefficients are the independent ones of one domain, in Voigt's notation, with x along a and y in the plane of a and b. e is for a held strain, and d for a free crystal.", "The values leave out spin–orbit coupling.", "The remaining notes are on the crystal's structure and ground state.", "r²SCAN puts Cu's and Ag's filled d levels too high, so such a compound's gap is typically 0.6 to 1.1 eV too narrow, and can close."], "caution": "Some of these results are doubtful; see the notes after them.", "structure": {"cell": {"a": 7.894, "b": 7.877, "c": 6.596, "beta": 126.21}, "sites": [["Cu", "4b", 0, 0.2351, 0], ["Hg", "2a", 0.4911, 0, 0.4839], ["Ge", "2a", 0.9815, 0, 0.4806], ["Se", "2a", 0.3548, 0, 0.7649], ["S", "2a", 0.8938, 0, 0.7505], ["S", "4b", 0.3546, 0.2751, 0.2156]], "relaxed_in": "r²SCAN", "starting_structure": "a calculated one from the Open Quantum Materials Database"}, "values": {"largest_longitudinal_e_C_per_m2": null, "largest_longitudinal_d_pC_per_N": null, "largest_shear_d_pC_per_N": null, "size_of_hydrostatic_d_pC_per_N": null, "largest_longitudinal_g_mV_m_per_N": null, "largest_thickness_coupling_k2_percent": null, "largest_shear_thickness_coupling_k2_percent": null, "largest_clamped_film_e31f_C_per_m2": null, "largest_harvesting_figure_GPa": null, "e_C_per_m2": null, "d_pC_per_N": null}, "ground_state": {"method": "r²SCAN", "program": "dft", "energy_above_hull_meV_per_atom": 24, "magnetic_order": "none"}, "notes_on_the_results": {"notes": ["The numbers that follow are only as calculated, and are too unsure to count as results. In r²SCAN the least direct gap is only 0.24 eV, under our limit of 0.3 eV, below which the response to a field may not be converged.", "Piezoelectric stress coefficients, with x along a and y in the plane of a and b: e₁₁ = 0.00, e₁₂ = −0.01, e₁₃ = −0.02, e₁₅ = 0.40, e₂₄ = −0.47, e₂₆ = −0.01, e₃₁ = 0.22, e₃₂ = 0.00, e₃₃ = 0.06 and e₃₅ = 0.02 C/m².", "Elastic constants, with the atoms free and no field: C₁₁ = 127, C₁₂ = 38.6, C₁₃ = 60.5, C₂₂ = 117, C₂₃ = 62.0, C₃₃ = 91.4, C₄₄ = 36.4, C₅₅ = 36.7, C₆₆ = 17.3, C₁₅ = −1.4, C₂₅ = 0.5, C₃₅ = −0.7 and C₄₆ = −0.2 GPa.", "The longitudinal e is largest in size along (x, y, z) = (0.80, 0.00, 0.60), at +0.41 C/m². Of that, −0.75 comes from the electrons with the atoms held, and +1.16 from the atoms' shifts.", "A plate's most nearly longitudinal thickness vibration has a coupling k² of up to 0.9%, with the plate's normal along (x, y, z) = (0.77, 0.00, 0.64). Along it, the static permittivity with the cell held is 16.6, and the stiffness against stretching is 122 GPa. A shear thickness vibration's k² is up to 3.7%, with the normal along b. Its motion is along (x, y, z) = (−0.01, 0.00, 1.00), with an e of 0.47 C/m² in size and a stiffness at zero field of 36.4 GPa. The static permittivity along that normal is 18.0.", "In a film that its substrate holds in the plane, the transverse coefficient e₃₁,f, which is the charge on its faces for a stretch in the plane, is up to 0.49 C/m² in size, with the film's normal along (x, y, z) = (0.00, 0.76, 0.65). With that normal, e₃₁,f is +0.49 C/m² for a stretch along (x, y, z) = (0.07, −0.65, 0.76), against +0.30 for one across that. Of the +0.49, −0.72 comes from the electrons with the atoms held, and +1.21 from the atoms' shifts. The harvesting figure e₃₁,f²/ε is up to 1.6 GPa, with the normal along (x, y, z) = (0.00, 0.75, 0.66), where the film's relative permittivity is 16.8.", "In size, the largest longitudinal d is 5.2 pC/N, along (x, y, z) = (0.00, 0.81, 0.58). The largest voltage coefficient g of a plate with electrodes on its faces, which is d over the free crystal's permittivity, both along its normal, is 34.1 mV m/N, along (x, y, z) = (0.81, 0.00, 0.58). The largest shear coefficient of any cut is 12.9 pC/N in size, with the field along b, and the shear in a plane that contains the field. The hydrostatic coefficient, which is the polarisation that an equal pressure on all sides gives, is 1.3 pC/N in size."]}, "run_times": {"this_property": ["r²SCAN DFPT Γ-point phonons, permittivity and Born charges with their ground state (8 atoms, 245 k-points, 11×11×11 k-mesh for the density and further k-points of its own for the field's response): 3.6 min on 16 vCPUs (AMD EPYC).", "r²SCAN single point with Berry-phase polarisation, 5 runs (8 atoms, 448 k-points): 2.2 to 2.5 min each on 4 vCPUs (AMD EPYC), summing to 12 min.", "r²SCAN single point with Berry-phase polarisation, 4 runs (8 atoms, 448 k-points): 49 to 60 s each on 16 vCPUs (AMD EPYC), summing to 3.8 min.", "Together these used 2.7 vCPU-hours."]}}